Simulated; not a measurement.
{"formula": "HgB2F6", "space_group": "C2/c", "property": "relaxed structure and formation energy", "method": {"name": "r²SCAN+rVV10", "program": "dft", "known_error": "On crystals of molecules or chains in our tests, it missed measured formation enthalpies by 0.07 eV per atom and volumes by 3% on average; but in 131 F-rich crystals, r²SCAN+rVV10, mostly without a U, made every volume smaller than the measured one, by 6% on average. Its competing phases and elements may have used any of our builds. Put on one zero, their energies agreed within 0.13 meV per atom in nine of ten, but about one magnetic run in fifty ended in another state."}, "notes": ["The values with spin–orbit coupling rest on a further run, with no atom moved. All the others leave it out.", "The hull is built from a list of measured and predicted phases of these elements, in the same method. Most of those were relaxed by a learned potential and then loosely by DFT, which in a few left the potential's cell as it was.", "A label such as F1 counts that element's sites, in the structure's order.", "Our list of phases has no other structure of this formula, so none was compared.", "The gap of a halide in r²SCAN+rVV10 is typically 25 to 35% too narrow, by our tests."], "caution": "Some of these results are doubtful; see the notes after them.", "values": {"formation_energy_eV_per_atom": -2.608, "energy_above_hull_meV_per_atom": 72, "cohesive_energy_eV_per_atom": 4.68, "band_gap_eV": 3.39, "gap_is_direct": false, "least_direct_gap_eV": 3.45, "density_g_per_cm3": 3.66, "volume_Å3_per_atom": 16.95, "magnetic_order": "none", "formation_energy_with_spin_orbit_eV_per_atom": -2.598, "band_gap_with_spin_orbit_eV": 3.35, "least_direct_gap_with_spin_orbit_eV": 3.41, "dimensions_of_bonding": 1, "is_polar": false, "nearest_neighbours_Å": {"B–F": 1.31, "Hg–Hg": 3.24}, "neighbours": {"Hg": "2 Hg at 3.24 Å (90° apart)", "B": "3 F (2 at 1.31 and 1 at 1.32 Å)", "F1": "1 B at 1.31 Å", "F2": "1 B at 1.32 Å", "F3": "1 B at 1.31 Å"}, "lowest_mixture_of_other_formulas": [{"formula": "BF3", "space_group": "P2_1/c", "share_of_atoms": 0.889, "formation_energy_eV_per_atom": -3.015, "structure_is_from": "the Materials Project"}, {"formula": "Hg", "share_of_atoms": 0.111}], "energy_above_that_mixture_meV_per_atom": 72}, "structure": {"cell": {"a": 12.439, "b": 11.151, "c": 4.599, "beta": 106.97}, "sites": [["Hg", "4e", 0, 0.1026, 0.25], ["B", "8f", 0.1649, 0.3891, 0.0043], ["F", "8f", 0.1193, 0.3175, 0.7762], ["F", "8f", 0.1052, 0.4295, 0.1789], ["F", "8f", 0.2281, 0.0833, 0.9289]], "relaxed_in": "r²SCAN+rVV10", "before_relaxation": {"source": "a calculated one from the Alexandria database", "space_group": "C2/c", "cell": {"a": 14.233, "b": 10.533, "c": 4.987, "beta": 110.37}, "sites": [["Hg", "4e", 0, 0.0966, 0.25], ["B", "8f", 0.1605, 0.375, 0.1426], ["F", "8f", 0.1112, 0.3094, 0.9101], ["F", "8f", 0.1132, 0.4196, 0.3119], ["F", "8f", 0.2413, 0.1067, 0.7825]]}}, "notes_on_the_results": {"notes": ["DFT reaches this structure both by itself and after a learned potential has taken the relaxation's first steps. No distortion of lower symmetry was looked for, except any that an order of spins or orbitals brings, so the crystal may be unstable against one.", "The crystal's relaxation moved far from the starting structure.", "The strongest bonds, judged by their lengths, form chains and separate BF₃ groups, and the shortest contact between those is B–F at 2.50 Å. That joins two of one kind of part, and not parts of different kinds.", "The formation energy is relative to solid Hg, α-rhombohedral B and F₂ molecules.", "No moments survive from a start with parallel spins.", "The band gap is indirect, from Γ to the zone-boundary point k = (1, 0, 0). The least direct gap lies at the zone-boundary point k = (1, 0, 0). Here k is in the reciprocal axes of the conventional cell."]}, "run_times": {"relaxation_and_ground_state": ["The learned potential PET-MAD, first guess at the structure, which DFT may not use (18 atoms): 17 s on 4 vCPUs (AMD EPYC).", "r²SCAN+rVV10 single point, 2 runs (18 atoms, 36 k-points, spin-polarised): 9 to 16 s each on 16 vCPUs (Intel Xeon).", "r²SCAN+rVV10 single point (18 atoms, 24 k-points): 20 s on 4 vCPUs (Intel Xeon).", "r²SCAN+rVV10 relaxation, 5 runs (18 atoms): from 6 s (24 k-points, 2 steps) to 20 s (36 k-points, 11 steps) on 16 vCPUs (Intel Xeon), summing to 62 s.", "r²SCAN+rVV10 single point with band energies (18 atoms, 36 k-points, bands at 86 k-points): 12 s on 16 vCPUs (Intel Xeon).", "r²SCAN+rVV10 single point with band energies (18 atoms, 36 k-points, bands at 10 k-points): 17 s on 4 vCPUs (Intel Xeon).", "r²SCAN+rVV10+SOC single point with band energies (18 atoms, 24 k-points, bands at 12 k-points): 8 s on 16 vCPUs (Intel Xeon).", "Together these used 32 vCPU-minutes."]}}